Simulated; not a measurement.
{"formula": "Gd2CoSiI2", "space_group": "P3m1", "property": "band gap", "method": {"name": "HSE06, without phonons or spin–orbit coupling", "program": "dft", "known_error": "In our tests HSE06 left no gap in two magnets that are measured to have one of about 1 eV or more."}, "notes": ["The calculation keeps the crystal's symmetry, so it could miss a gap that needs orbitals or charges to order, or atoms to pair.", "The remaining notes are on the crystal's structure and ground state.", "Without a U, r²SCAN+rVV10 can turn an insulating oxide or halide with moments into a metal.", "r²SCAN+rVV10 can give a metal moments that are too large, or that the real one lacks, and can choose the wrong order."], "caution": "Some of these results are doubtful; see the notes after them.", "structure": {"cell": {"a": 4.027, "c": 11.578}, "sites": [["Gd", "1a", 0, 0, 0], ["Gd", "1a", 0, 0, 0.3308], ["Co", "1b", "1/3", "2/3", 0.162], ["Si", "1c", "2/3", "1/3", 0.1688], ["I", "1b", "1/3", "2/3", 0.5156], ["I", "1c", "2/3", "1/3", 0.8158]], "relaxed_in": "r²SCAN+rVV10", "starting_structure": "a calculated one from the Open Quantum Materials Database"}, "values": {"band_gap_eV": 0.0}, "ground_state": {"method": "r²SCAN+rVV10", "program": "dft", "energy_above_hull_meV_per_atom": 0, "band_gap_eV": 0.0, "band_gap_with_spin_orbit_eV": 0.0, "magnetic_order": "ferrimagnetic", "kind_of_order_is_decided_in_this_method": false}, "notes_on_the_results": {"notes": ["Neither spin has a gap at the Fermi level in HSE06.", "HSE06's state is the lower of two that were found with the d or f orbitals filled differently, by 23 meV per atom.", "The remaining notes are on the crystal's structure and ground state.", "The magnetic order is undecided, since the lowest states are too close to rank with confidence."]}, "run_times": {"this_property": ["HSE06 single point with band energies (6 atoms, 144 k-points, bands at 5 k-points, spin-polarised): 14 min on 16 vCPUs (Intel Xeon).", "PBEsol+U single point, 3 runs (6 atoms, 36 k-points, spin-polarised): 18 to 82 s each on 4 vCPUs (Intel Xeon), summing to 2.1 min.", "PBEsol+U search for the lowest filling of the orbitals (6 atoms, 36 k-points, spin-polarised, light settings): 4.0 min on 4 vCPUs (Intel Xeon).", "PBEsol+U single point (6 atoms, 36 k-points, spin-polarised): 15 s on 4 vCPUs (Intel Xeon).", "HSE06 single point with band energies (6 atoms, 144 k-points, bands at 5 k-points, spin-polarised): 4.3 min on 16 vCPUs (Intel Xeon).", "Together these used 5.4 vCPU-hours."]}}